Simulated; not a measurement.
{"formula": "Mo3Pt", "space_group": "Pm-3n", "property": "surface energy and work function", "of": {"face": "(1 1 1)", "terminations": ["3 Mo, with Pt at 0.72 Å beneath it as cut", "Pt, with 3 Mo at 0.72 Å beneath it as cut"]}, "method": {"name": "r²SCAN on a slab", "program": "dft", "known_error": "In our r²SCAN tests, work functions were 0.2 eV too low on average and up to 0.7 (37 faces of 16 crystals), and five elements' mean surface energies within 21% of measurement; compounds' are untested."}, "notes": ["The surface stress is rough: in our test on one face of a metal, it went from 0.8 to 1.9 N/m with the mesh and the thickness.", "The cut breaks 34.9 Mo–Mo (2.49 to 3.05 Å) and 27.9 Mo–Pt (2.79 Å) bonds per nm², for the two new faces together.", "The slab's two sides differ, so its energy and stress are their means, and any pair of numbers is in the order of the terminations.", "The slab is bare and stoichiometric. A learned potential (PET-OMat) chose its cut and starting positions, from which r²SCAN relaxed it, with its middle held. A reconstruction may have been missed, and no other thickness was tried.", "The values leave out spin–orbit coupling."], "caution": "The crystal's structure or ground state is in some doubt; see the notes after the results.", "structure": {"cell": {"a": 4.985}, "sites": [["Mo", "6c", 0.25, 0, 0.5], ["Pt", "2a", 0, 0, 0]], "relaxed_in": "r²SCAN", "starting_structure": "a calculated one from the Materials Project", "slab": {"atoms": 32, "thickness_A": 11.5, "surface_cell": {"a": 7.05, "b": 7.05, "gamma": 60.0}}}, "values": {"mean_surface_energy_J_per_m2": 2.92, "work_function_eV": [4.27, 4.39], "mean_tensile_surface_stress_averaged_over_directions_N_per_m": 0.2, "outer_atoms_move_out_from_slab_middle_A": [{"Mo": -0.31}, {"Pt": -0.2}]}, "ground_state": {"method": "r²SCAN", "program": "dft", "energy_above_hull_meV_per_atom": 70, "magnetic_order": "none"}, "notes_on_the_results": {"notes": ["Another cut of this face gives 2.9 J/m².", "The remaining notes are on the crystal's structure and ground state.", "Learned potentials relaxed some other structures of this formula and put them higher, and DFT didn't calculate them, so one may still be lower."]}, "run_times": {"this_property": ["The learned potential PET-OMat, first guess at the structure, which DFT may not use (8 atoms): 12 s on 4 vCPUs (Intel Xeon).", "The learned potential PET-OMat, screening and relaxations of candidate slabs, 3 runs (at most 112 atoms): from 45 s (1 face) to 2.2 min (8 faces) on 16 vCPUs (Intel Xeon), summing to 3.7 min.", "r²SCAN relaxation in a fixed cell, 7 runs (cell with vacuum): from 2.7 min (32 atoms, 36 k-points, 7 steps) to 31 min (64 atoms, 18 k-points, 9 steps) on 16 vCPUs, summing to 73 min.", "r²SCAN single point, 10 runs: from 28 s (16 atoms, 832 k-points) to 8.3 min (64 atoms, 40 k-points, cell with vacuum) on 16 vCPUs (AMD EPYC), summing to 23 min.", "r²SCAN single point, 3 runs (8 atoms): from 14 s (1,573 k-points) to 47 s (1,672 k-points) on 4 vCPUs (AMD EPYC), summing to 1.7 min.", "Together these used 26 vCPU-hours.", "These runs were for 7 cuts of its faces together."]}}